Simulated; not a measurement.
{"material": "amorphous SiO₂/largely crystalline HfO₂ with an oxide layer of 50% Eu and 50% Lu, at 10.9×10¹⁴ cations/cm²", "family": "thinner and thicker dipole layers between amorphous silica and largely crystalline hafnia", "design": {"dopant": "Eu", "codopant": "Lu", "share": 50, "cations": 12}, "added_cations_1e14_per_cm2": {"Eu": 5.44, "Lu": 5.44}, "method": "Learned potentials made this structure. NEP89 quenched the two films, and PET-MAD relaxed them, and then, with every mass set to 25 u, melted the middle of the stack at 5000 K, held it at 3200 K for 4.5 ps, cooled it to 1400 K in 9 ps and then to 100 K, and relaxed it. r²SCAN in VASP at 420 eV (PAW, Γ point, dipole correction) then relaxed it for up to 12 steps, towards 0.12 eV/Å. Atoms tagged 0 stayed where the potentials put them, and those tagged 2 moved as one body. A threshold shift is the vacuum step of a blank, which is the same stack with a layer of HfO₂, less this stack's. The learned potential is poor for open 4f shells, so it melted Y in place of Eu, and only the DFT relaxation tells the two apart. There Eu is trivalent, with its 4f electrons held in the core, so their levels are left out of the gap. Our DFT code has no PAW file of Eu, Gd or Yb with 4f in the core, so VASP calculated these cells. The undoped ones are our DFT code's. The blank's layer has as many cations as this one. What HSE06 adds to the blank is taken from a blank with eight. No cell was tested for whether bonds still join the silica to the hafnia.", "check_against_measurements": "At this dose the method failed its check. With La, Al and Y, mean shifts from the blank were 0.37 V off, where predicting no shift gives 0.29, though the three came out in the measured order. From the stack with no layer, which wasn't the check's zero, they were 0.20 V off. The measured values were interpolated or scaled from other doses, and the other elements and quantities are unchecked at this one. No measured shift was compared for Eu. No measured shift was compared for Lu.", "limits": "There is no silicon channel, gate metal or fixed charge, and the layer was put at the interface by hand. The potentials have no explicit long-range electrostatics. PET-MAD's energies favour large dipoles more than r²SCAN's do, so it probably exaggerates differences between layers. The slab's free faces can set its gap. The melt's height is fixed by an assumed volume for each oxide, which the added thickness mostly repeats.", "note": "This is one small glass. Its step scatters from glass to glass by 0.6 to 1.2 V, depending on the layer, so only the mean of many is a prediction. A state's shares are of its weight inside VASP's PAW spheres, and another division would give other shares.", "zero_of_the_shifts": "The blank only adds HfO₂ to HfO₂, which should shift nothing, yet its vacuum step lies 0.41 ± 0.05 V from that of the stack with no layer, for an unknown cause. So the zero of these shifts is unsure by about that much, and those from the blank were mostly more negative than the measured ones.", "threshold_shift_of_all_cells_V": {"mean": -0.545, "standard_error": 0.083, "cells": 128, "mean_from_the_stack_with_no_layer": -0.135}, "r2SCAN": {"vacuum_step_hafnia_less_silica_eV": -0.298, "slab_gap_eV": 4.181, "highest_filled_state_shares": {"O": 0.95, "Si": 0.0, "Hf": 0.05, "Lu": 0.01, "Eu": 0.0}, "lowest_empty_state_shares": {"O": 0.37, "Si": 0.21, "Hf": 0.06, "Lu": 0.06, "Eu": 0.29}, "threshold_shift_V": -0.446, "largest_force_left_eV_per_angstrom": 0.178, "dopants": {"Eu": {"effective_coordination_number": 5.02, "oxygen_bond_angstrom": 2.305, "share_of_its_oxygens_on_Si": 0.65, "share_of_its_oxygens_on_Hf": 0.22}, "Lu": {"effective_coordination_number": 5.29, "oxygen_bond_angstrom": 2.161, "share_of_its_oxygens_on_Si": 0.13, "share_of_its_oxygens_on_Hf": 0.78}}, "Si_O_Si_bridges": 41, "oxygens_on_one_Si": 14, "O_O_bonds": 0}, "structure_from_the_learned_potentials": {"cell_angstrom": [10.5, 10.5, 30.0], "elements": "O O O Si O Si O Si O O O Si Si O Si O Si O O Si O O O Si Si O O O Si Si O Si O Si O Si O Si O Si O O Si O Si O O O O Si O O O O O O O O O O Si O Si O Si O O O O O Si O Hf Hf O Hf O O O O O O Hf O Hf Hf O Hf O Hf O O O O O Hf Hf Hf O O Hf O Hf O O O O Hf Hf O O O Hf O O O Hf O O Hf O O O Hf O O O O O O Hf O Hf O O O Hf O O Hf O O Hf O O O O Lu Eu Eu O Lu Lu O O O O O Lu O Lu Eu O O O Eu O O O O Eu Lu O Eu", "tags": "111010011010001111101001000000111001010101100100101101010011110010001110222112122122121111221112111212121121212122121122212221212111212212121221111111111111111111111111111111", "positions_angstrom": [[2.743, 5.745, 9.802], [4.501, 4.217, 11.227], [4.662, 0.031, 9.559], [3.048, 6.274, 8.283], [7.385, 6.649, 11.525], [3.704, 4.766, 5.817], [3.866, 1.414, 7.328], [2.505, 5.934, 13.537], [1.646, 7.234, 12.822], [5.513, 8.206, 5.203], [8.042, 4.294, 12.281], [8.765, 9.824, 6.136], [5.03, 0.634, 8.145], [2.208, 0.648, 5.379], [9.291, 8.522, 14.402], [9.941, 8.791, 12.879], [5.764, 8.043, 8.536], [9.902, 6.226, 11.588], [8.228, 1.012, 9.641], [8.962, 6.721, 6.327], [4.113, 6.187, 13.717], [8.94, 5.704, 7.606], [10.147, 10.12, 5.291], [6.655, 8.084, 11.441], [7.987, 1.631, 8.122], [7.657, 6.452, 5.356], [0.04, 3.918, 8.764], [5.44, 9.821, 7.253], [5.764, 9.775, 5.646], [8.961, 4.293, 8.403], [7.639, 9.387, 11.175], [0.033, 7.253, 12.708], [0.567, 1.321, 9.222], [3.611, 1.467, 5.728], [2.461, 5.691, 5.214], [8.587, 5.791, 17.908], [8.666, 0.412, 7.325], [9.032, 2.861, 12.545], [1.766, 6.825, 7.461], [0.702, 10.181, 8.982], [6.324, 6.992, 7.4], [8.262, 4.746, 9.804], [2.958, 4.494, 10.892], [6.371, 1.542, 8.195], [6.106, 6.777, 5.795], [5.335, 10.252, 14.874], [8.414, 3.063, 7.473], [5.112, 5.533, 5.392], [1.791, 9.552, 9.956], [1.471, 6.856, 5.852], [7.18, 8.985, 8.748], [9.768, 9.457, 9.397], [4.819, 0.511, 5.051], [2.266, 4.842, 12.342], [8.879, 8.308, 6.732], [8.082, 1.584, 12.544], [3.632, 4.993, 7.438], [3.628, 3.132, 5.405], [5.593, 7.869, 10.206], [10.095, 2.889, 11.258], [8.229, 9.85, 9.681], [8.808, 4.425, 17.076], [1.202, 9.896, 5.798], [1.726, 8.403, 5.318], [8.468, 5.483, 11.235], [1.096, 9.805, 7.402], [4.09, 7.516, 8.481], [7.354, 10.024, 5.319], [9.562, 3.31, 13.998], [2.078, 3.241, 10.299], [0.565, 2.809, 9.916], [10.402, 6.494, 5.585], [4.164, 9.327, 24.515], [9.421, 9.322, 24.527], [5.311, 0.574, 24.949], [3.205, 9.298, 20.765], [1.815, 5.763, 19.428], [0.384, 2.322, 23.131], [6.389, 3.452, 16.895], [5.636, 5.826, 23.13], [5.307, 4.077, 24.944], [1.778, 7.619, 21.247], [4.16, 5.824, 24.514], [8.167, 2.322, 22.944], [8.403, 9.304, 20.793], [1.502, 0.574, 23.413], [9.516, 7.556, 20.955], [3.448, 10.44, 14.405], [6.02, 7.883, 17.123], [8.27, 5.787, 20.87], [0.387, 9.324, 23.132], [8.162, 5.826, 22.943], [9.761, 9.298, 18.992], [7.074, 4.143, 21.358], [1.818, 4.053, 21.309], [1.496, 7.573, 23.408], [5.212, 3.961, 18.465], [3.151, 2.261, 20.911], [6.959, 7.485, 21.15], [2.87, 0.579, 24.888], [0.479, 0.546, 19.55], [0.064, 7.568, 24.942], [3.315, 5.749, 20.762], [5.306, 7.574, 24.946], [4.268, 0.625, 20.908], [1.777, 2.303, 19.449], [8.125, 0.574, 24.906], [5.68, 7.635, 19.232], [4.161, 2.324, 24.517], [4.277, 3.867, 20.432], [2.91, 5.82, 22.926], [0.919, 0.746, 17.527], [1.498, 4.072, 23.41], [2.915, 9.335, 22.927], [4.582, 5.918, 18.995], [5.642, 9.327, 23.135], [8.282, 2.386, 20.858], [6.961, 2.503, 19.307], [2.867, 4.075, 24.883], [9.418, 2.32, 24.527], [0.382, 5.821, 23.127], [9.667, 2.327, 19.178], [8.121, 7.575, 24.9], [6.752, 4.075, 23.426], [0.064, 4.071, 24.945], [7.276, 5.816, 18.927], [2.914, 2.322, 22.926], [7.019, 0.572, 21.253], [2.868, 7.576, 24.878], [1.771, 9.347, 19.295], [0.576, 7.596, 19.574], [0.987, 3.981, 17.579], [9.416, 5.82, 24.526], [4.508, 9.268, 19.136], [8.12, 4.073, 24.9], [8.171, 9.332, 22.944], [0.555, 4.038, 19.603], [0.068, 0.571, 24.947], [7.098, 0.688, 17.052], [6.756, 0.575, 23.43], [1.727, 0.531, 21.273], [5.641, 2.324, 23.136], [6.751, 7.575, 23.427], [3.238, 1.504, 15.561], [2.701, 8.931, 15.336], [1.068, 7.381, 17.594], [5.762, 8.515, 12.684], [5.415, 1.763, 16.024], [6.286, 0.474, 12.929], [5.711, 7.576, 14.894], [3.719, 4.174, 17.171], [8.186, 2.439, 17.581], [2.132, 5.621, 17.009], [6.75, 5.714, 14.474], [9.746, 5.828, 19.095], [4.291, 7.528, 20.922], [9.79, 6.884, 14.184], [7.714, 8.684, 14.661], [1.241, 9.275, 16.804], [1.829, 5.576, 14.934], [2.386, 2.359, 17.332], [5.578, 4.403, 13.109], [3.896, 0.045, 12.475], [9.547, 4.112, 20.982], [5.685, 2.394, 13.962], [7.938, 9.08, 17.094], [7.146, 9.237, 19.209], [4.435, 1.953, 18.288], [8.668, 6.934, 16.814], [9.958, 9.28, 15.644], [3.621, 9.178, 10.815], [5.788, 0.538, 19.381], [9.491, 0.542, 20.954], [8.74, 5.088, 14.968]]}, "structure_after_r2SCAN": {"cell_angstrom": [10.5, 10.5, 30.0], "elements": "O O O Si O Si O Si O O O Si Si O Si O Si O O Si O O O Si Si O O O Si Si O Si O Si O Si O Si O Si O O Si O Si O O O O Si O O O O O O O O O O Si O Si O Si O O O O O Si O Hf Hf O Hf O O O O O O Hf O Hf Hf O Hf O Hf O O O O O Hf Hf Hf O O Hf O Hf O O O O Hf Hf O O O Hf O O O Hf O O Hf O O O Hf O O O O O O Hf O Hf O O O Hf O O Hf O O Hf O O O O Lu Eu Eu O Lu Lu O O O O O Lu O Lu Eu O O O Eu O O O O Eu Lu O Eu", "tags": "111010011010001111101001000000111001010101100100101101010011110010001110222112122122121111221112111212121121212122121122212221212111212212121221111111111111111111111111111111", "positions_angstrom": [[2.739, 5.755, 9.792], [4.589, 4.2, 11.036], [4.676, -0.081, 9.514], [3.048, 6.274, 8.283], [7.508, 6.583, 11.542], [3.704, 4.766, 5.817], [3.866, 1.414, 7.328], [2.494, 5.844, 13.394], [1.765, 7.164, 12.575], [5.513, 8.206, 5.203], [8.302, 4.257, 12.294], [8.765, 9.824, 6.136], [5.03, 0.634, 8.145], [2.208, 0.648, 5.379], [9.38, 8.641, 14.025], [10.139, 8.858, 12.532], [5.778, 8.067, 8.502], [10.027, 6.207, 11.346], [8.231, 1.002, 9.639], [8.962, 6.721, 6.327], [4.085, 6.054, 13.689], [8.94, 5.704, 7.606], [10.147, 10.12, 5.291], [6.701, 7.96, 11.37], [7.987, 1.631, 8.122], [7.657, 6.452, 5.356], [0.04, 3.918, 8.764], [5.44, 9.821, 7.253], [5.764, 9.775, 5.646], [8.961, 4.293, 8.403], [7.655, 9.3, 11.13], [0.155, 7.287, 12.42], [0.585, 1.296, 9.153], [3.611, 1.467, 5.728], [2.461, 5.691, 5.214], [8.637, 5.709, 17.62], [8.666, 0.412, 7.325], [9.236, 2.764, 12.515], [1.766, 6.825, 7.461], [0.705, 10.155, 8.976], [6.324, 6.992, 7.4], [8.232, 4.677, 9.796], [3.03, 4.434, 10.774], [6.371, 1.542, 8.195], [6.106, 6.777, 5.795], [5.324, 10.107, 14.771], [8.414, 3.063, 7.473], [5.112, 5.533, 5.392], [1.764, 9.5, 9.956], [1.471, 6.856, 5.852], [7.177, 9.031, 8.702], [9.765, 9.438, 9.362], [4.819, 0.511, 5.051], [2.341, 4.703, 12.238], [8.879, 8.308, 6.732], [8.259, 1.514, 12.489], [3.632, 4.993, 7.438], [3.628, 3.132, 5.405], [5.713, 7.687, 10.11], [10.255, 2.832, 11.213], [8.235, 9.84, 9.655], [8.809, 4.326, 16.815], [1.202, 9.896, 5.798], [1.726, 8.403, 5.318], [8.581, 5.43, 11.189], [1.096, 9.805, 7.402], [4.09, 7.516, 8.481], [7.354, 10.024, 5.319], [9.811, 3.154, 13.957], [2.178, 3.194, 10.129], [0.642, 2.778, 9.838], [10.402, 6.494, 5.585], [4.252, 9.187, 24.17], [9.509, 9.182, 24.182], [5.399, 0.434, 24.604], [3.272, 9.175, 20.435], [1.865, 5.623, 19.1], [0.473, 2.182, 22.785], [6.399, 3.34, 16.63], [5.725, 5.686, 22.785], [5.395, 3.937, 24.599], [1.861, 7.457, 20.912], [4.248, 5.683, 24.169], [8.255, 2.182, 22.599], [8.483, 9.181, 20.488], [1.59, 0.434, 23.067], [9.583, 7.435, 20.621], [3.481, 10.359, 14.204], [6.117, 7.78, 16.91], [8.34, 5.65, 20.555], [0.476, 9.184, 22.787], [8.25, 5.686, 22.598], [9.82, 9.174, 18.666], [7.146, 4.016, 21.021], [1.875, 3.918, 20.975], [1.585, 7.433, 23.063], [5.209, 3.839, 18.165], [3.201, 2.129, 20.579], [7.032, 7.352, 20.847], [2.959, 0.439, 24.542], [0.542, 0.419, 19.236], [0.152, 7.428, 24.597], [3.362, 5.637, 20.437], [5.395, 7.434, 24.6], [4.323, 0.506, 20.575], [1.816, 2.179, 19.127], [8.213, 0.434, 24.56], [5.752, 7.512, 18.981], [4.25, 2.183, 24.172], [4.308, 3.743, 20.111], [2.998, 5.68, 22.58], [0.975, 0.615, 17.232], [1.586, 3.932, 23.064], [3.004, 9.195, 22.582], [4.634, 5.802, 18.691], [5.73, 9.187, 22.79], [8.337, 2.251, 20.529], [7.004, 2.377, 19.0], [2.956, 3.935, 24.538], [9.507, 2.18, 24.182], [0.47, 5.681, 22.782], [9.708, 2.192, 18.862], [8.21, 7.434, 24.555], [6.84, 3.934, 23.081], [0.152, 3.931, 24.599], [7.339, 5.76, 18.641], [3.003, 2.182, 22.581], [7.091, 0.456, 20.926], [2.956, 7.436, 24.532], [1.823, 9.205, 18.98], [0.637, 7.456, 19.266], [0.999, 3.865, 17.272], [9.504, 5.68, 24.181], [4.581, 9.146, 18.845], [8.209, 3.933, 24.555], [8.259, 9.192, 22.599], [0.601, 3.9, 19.294], [0.156, 0.431, 24.602], [7.118, 0.612, 16.79], [6.845, 0.435, 23.084], [1.8, 0.404, 20.934], [5.729, 2.184, 22.791], [6.84, 7.435, 23.082], [3.278, 1.444, 15.295], [2.734, 8.817, 15.082], [1.093, 7.259, 17.29], [5.688, 8.368, 12.522], [5.421, 1.638, 15.842], [6.483, 0.275, 12.886], [5.692, 7.504, 14.731], [3.716, 4.053, 16.873], [8.214, 2.35, 17.281], [2.143, 5.496, 16.768], [6.837, 5.662, 14.29], [9.805, 5.704, 18.795], [4.351, 7.404, 20.609], [9.814, 6.991, 13.848], [7.793, 8.872, 14.198], [1.286, 9.15, 16.539], [1.656, 5.522, 14.714], [2.375, 2.244, 17.022], [5.623, 4.28, 13.009], [3.962, -0.035, 12.326], [9.605, 3.979, 20.653], [5.753, 2.24, 13.812], [8.061, 9.034, 16.847], [7.195, 9.138, 18.948], [4.459, 1.832, 17.978], [8.76, 6.841, 16.508], [10.051, 9.29, 15.324], [3.626, 8.967, 10.783], [5.846, 0.418, 19.088], [9.563, 0.407, 20.626], [8.94, 5.082, 14.711]]}, "run_times": ["melt and quench of 2 cells with the learned potential PET-MAD, 64 runs (174 atoms): 2,977 to 5,186 s each on 4 vCPUs (AMD EPYC, Intel Xeon).", "r²SCAN relaxation in VASP, 128 runs (174 atoms): 2,202 to 7,858 s each on 16 vCPUs (AMD EPYC, Intel Xeon).", "HSE06 single point in VASP, 4 runs (174 atoms): 1,638 to 2,605 s each on 16 vCPUs (AMD EPYC, Intel Xeon)."]}